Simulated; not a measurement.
{"material": "amorphous Si₇₁B₂₂H₇ at 2.265 g/cm³", "family": "covalent amorphous films", "design": {"base": "Si", "second": "B", "second_percent": 22, "third": "H", "third_percent": 7, "fourth": null, "fourth_percent": 0, "packing": 98}, "nominal_atomic_percent": {"B": 22.0, "H": 7.0, "Si": 71.0}, "method": "One cell of this glass, which learned potentials quenched from the melt and DFT then relaxed. One cell's values scatter about the glass's. Springs hindered gas molecules from forming while it was hot, and where there is Si they also hinder any O from bonding to C or H. The density is an input. So fast a quench leaves far more dangling bonds than a real film has, and the composition may really crystallise or unmix. VASP then calculated the cells in r²SCAN+rVV10 at one k-point, without spin. A cell counts as relaxed if no force is over 0.15 eV/Å. A learned potential proposes how the ions follow a strain or a field, and directions in which it slides are pinned. That can leave one cell's modulus a fifth too high. The moduli are Voigt's averages, an upper bound. Neighbours are counted within 0.4 Å of the sum of their covalent radii but not across four-membered rings, and their means are over the atoms other than hydrogen. The mean bond length averages each kind of bond's median, and leaves out bonds to hydrogen. The formation energy is from the elements' crystals and molecules, whose runs had their own cutoff and k-meshes, with no correction. The electrons' responses are plain r²SCAN's. The spectrum is of independent electrons on a finer mesh, with the empty bands raised by HSE06's shift. The index is at 633 nm, from ε∞ in a finite field, with that spectrum's dispersion. A defect's absorption can pull a cell's index below √ε∞.", "check_against_measurements": {"summary": "Against measurements on deposited films, at their measured densities, this method's mean error, and its root-mean-square error in a change, were: Young's modulus 15% high and 31% (9 cases, and 4 with no value); index 31% high and 76% (10 cases, and 7 with no value); dielectric constant κ 4% low and 23% (13 cases, and 1 with no value). Over amorphous materials of all sorts, they were 1% high and 2% for 50 bond lengths, and 1% high and 13% for 53 coordination numbers. The index did no better than predicting no change. No formation energy or thermal conductivity was compared.", "properties": {"Young's modulus": {"bar": "missed, with an error in a change of 31%, against a bar of 22% and 143% for predicting no change", "least_change_taken_as_resolved": "37%"}, "dielectric constant κ": {"bar": "missed, with an error in a change of 23%, against a bar of 15% and 40% for predicting no change", "least_change_taken_as_resolved": "27%"}, "mean bond length": {"bar": "missed, with an error in a change of 2.7% among films, against a bar of 2% and 22% for predicting no change", "least_change_taken_as_resolved": "4%"}, "mean coordination number": {"bar": "missed, with an error in a change of 13% (15% among films), against a bar of 10% and 69% for predicting no change", "least_change_taken_as_resolved": "17%"}}, "failed": {"refractive index": "an error in a change of 76%, against a bar of 3.5% and 18% for predicting no change"}}, "atoms_in_the_cell": {"B": 23, "H": 7, "Si": 74}, "density_g_per_cm3": 2.265, "youngs_modulus_gpa": 120.3, "mean_coordination": 4.237, "mean_bond_length_angstrom": 2.205, "formation_energy_ev_per_atom": 0.314, "pressure_gpa": -0.815, "bulk_modulus_gpa": 76.365, "shear_modulus_gpa": 48.608, "failures": [], "structure_from_the_learned_potential": {"cubic_cell_side_angstrom": 11.961, "positions_angstrom": {"B": [[3.514, 8.902, 2.275], [7.331, 0.176, 3.909], [6.944, 2.202, 5.833], [9.46, 3.962, 7.885], [7.862, 10.917, 11.598], [6.071, 0.996, 4.796], [8.688, 10.545, 1.192], [4.65, 7.574, 2.265], [3.912, 1.685, 6.631], [3.854, 10.0, 0.886], [7.113, 1.523, 7.394], [4.301, 8.869, 5.747], [0.427, 0.312, 10.839], [11.279, 11.101, 11.161], [11.719, 0.423, 0.458], [2.959, 0.626, 5.368], [5.326, 2.334, 3.765], [4.213, 8.357, 0.75], [7.093, 1.931, 3.998], [2.184, 6.541, 3.994], [4.44, 1.478, 5.054], [5.615, 1.271, 6.436], [1.252, 1.05, 9.634]], "H": [[7.996, 1.553, 6.361], [3.584, 1.039, 7.576], [10.118, 4.325, 8.822], [1.926, 1.006, 5.865], [2.992, 10.555, 0.265], [6.978, 3.394, 5.853], [2.012, 0.292, 8.864]], "Si": [[4.964, 11.002, 9.247], [6.316, 11.652, 7.471], [7.628, 9.922, 6.644], [5.336, 11.867, 1.084], [9.376, 11.399, 10.366], [6.211, 0.109, 10.919], [1.186, 9.212, 8.595], [4.612, 5.241, 6.072], [0.706, 7.52, 11.641], [11.558, 1.255, 8.467], [1.721, 8.337, 3.142], [4.21, 3.44, 9.287], [10.674, 7.076, 6.683], [8.533, 9.167, 2.701], [5.486, 3.707, 0.248], [4.959, 8.958, 3.88], [10.817, 1.889, 4.694], [5.484, 5.447, 9.407], [10.817, 6.162, 4.487], [2.272, 11.897, 3.626], [3.217, 7.13, 5.685], [2.775, 10.872, 8.385], [9.501, 8.374, 10.074], [1.144, 1.146, 1.878], [4.132, 10.807, 2.777], [6.155, 2.453, 10.259], [8.529, 10.649, 4.565], [0.993, 10.051, 4.685], [0.28, 3.033, 3.146], [11.759, 5.761, 10.285], [10.827, 11.297, 7.263], [2.803, 2.394, 0.784], [3.331, 3.555, 7.087], [3.289, 4.933, 0.624], [1.018, 4.156, 6.683], [1.151, 4.248, 11.498], [11.903, 8.603, 1.635], [3.078, 10.595, 6.035], [10.175, 7.43, 2.615], [6.159, 7.679, 0.526], [9.756, 5.703, 1.048], [3.688, 5.838, 2.807], [10.482, 2.038, 0.115], [7.684, 4.435, 1.287], [0.93, 5.015, 4.441], [2.308, 7.286, 7.892], [6.722, 7.702, 2.844], [4.838, 2.058, 1.85], [5.91, 8.385, 6.974], [6.428, 6.083, 7.308], [2.351, 2.528, 10.444], [0.4, 5.976, 8.005], [9.4, 6.132, 10.72], [11.393, 3.958, 1.127], [8.554, 2.227, 1.416], [11.711, 9.279, 10.481], [10.702, 10.652, 1.065], [8.88, 4.871, 4.608], [8.702, 5.512, 6.87], [7.566, 0.114, 1.891], [6.958, 5.731, 11.271], [8.017, 2.728, 8.725], [5.623, 8.803, 9.286], [7.06, 5.445, 3.331], [8.877, 2.675, 3.711], [9.195, 10.035, 8.377], [7.382, 9.075, 10.993], [9.726, 1.659, 9.89], [3.024, 7.161, 11.643], [11.801, 9.241, 6.7], [10.8, 11.468, 4.917], [3.959, 7.173, 9.544], [10.98, 2.897, 6.874], [5.117, 4.352, 3.995]]}}, "structure_relaxed_by_dft": {"cubic_cell_side_angstrom": 11.961, "positions_angstrom": {"B": [[3.486, 8.788, 2.269], [7.374, 0.193, 3.923], [7.041, 2.132, 5.909], [9.46, 3.996, 7.868], [7.863, 10.954, 11.585], [6.154, 1.053, 4.801], [8.758, 10.57, 1.195], [4.644, 7.48, 2.241], [3.917, 1.679, 6.624], [3.56, 9.734, 0.813], [7.181, 1.45, 7.469], [4.278, 8.874, 5.74], [0.504, 0.181, 10.718], [11.288, 11.088, 11.122], [11.784, 0.451, 0.381], [3.029, 0.602, 5.353], [5.397, 2.384, 3.815], [4.035, 8.142, 0.73], [7.163, 1.974, 3.987], [2.206, 6.518, 3.982], [4.516, 1.483, 5.085], [5.657, 1.204, 6.437], [1.369, 0.963, 9.563]], "H": [[8.065, 1.462, 6.437], [3.622, 1.044, 7.594], [10.118, 4.345, 8.829], [1.96, 1.01, 5.776], [2.885, 10.418, 0.101], [7.138, 3.327, 5.872], [1.982, 0.517, 8.498]], "Si": [[4.91, 11.032, 9.319], [6.321, 11.615, 7.557], [7.579, 9.874, 6.64], [5.527, 0.059, 1.233], [9.372, 11.468, 10.388], [6.176, 0.114, 10.988], [1.176, 9.254, 8.593], [4.597, 5.269, 6.138], [0.558, 7.438, 11.627], [11.572, 1.272, 8.498], [1.681, 8.314, 3.17], [4.219, 3.399, 9.289], [10.649, 7.116, 6.662], [8.515, 9.174, 2.675], [5.543, 3.723, 0.228], [4.905, 8.983, 3.845], [10.852, 1.926, 4.724], [5.43, 5.428, 9.415], [10.859, 6.183, 4.484], [2.342, 11.913, 3.583], [3.2, 7.12, 5.683], [2.718, 10.971, 8.455], [9.39, 8.404, 10.082], [1.167, 1.161, 1.866], [4.105, 10.758, 2.559], [6.16, 2.425, 10.264], [8.491, 10.59, 4.576], [1.048, 10.077, 4.673], [0.286, 3.047, 3.143], [11.651, 5.71, 10.206], [10.737, 11.365, 7.32], [2.861, 2.401, 0.811], [3.328, 3.549, 7.095], [3.328, 4.803, 0.683], [1.029, 4.172, 6.678], [1.077, 4.205, 11.399], [11.915, 8.591, 1.632], [3.104, 10.601, 6.053], [10.179, 7.462, 2.654], [6.072, 7.695, 0.525], [9.781, 5.745, 1.084], [3.711, 5.757, 2.835], [10.539, 2.082, 0.088], [7.718, 4.507, 1.325], [0.946, 5.005, 4.433], [2.272, 7.311, 7.864], [6.686, 7.736, 2.86], [4.918, 2.166, 1.892], [5.841, 8.376, 7.021], [6.419, 6.1, 7.355], [2.379, 2.476, 10.458], [0.361, 6.004, 7.962], [9.365, 6.175, 10.765], [11.425, 4.006, 1.128], [8.639, 2.333, 1.398], [11.672, 9.234, 10.452], [10.77, 10.646, 1.03], [8.904, 4.949, 4.61], [8.68, 5.551, 6.875], [7.784, 0.208, 1.935], [6.897, 5.748, 11.285], [8.03, 2.749, 8.761], [5.496, 8.811, 9.328], [7.064, 5.493, 3.359], [8.949, 2.756, 3.691], [9.12, 10.064, 8.372], [7.273, 9.105, 11.023], [9.736, 1.695, 9.893], [2.852, 6.947, 11.616], [11.748, 9.335, 6.719], [10.743, 11.489, 4.975], [3.868, 7.125, 9.553], [11.005, 2.916, 6.914], [5.165, 4.386, 4.092]]}}, "run_times": ["melt and quenches on learned NEPs in LAMMPS, and an anneal on PET-MAD-S 1.6, 6 runs (103 to 104 atoms): 3,428 to 5,211 s each on 4 vCPUs (AMD EPYC).", "r²SCAN+rVV10 relaxation in VASP, 6 runs (103 to 104 atoms): 294 to 758 s each on 16 vCPUs (AMD EPYC, Intel Xeon).", "r²SCAN response to a field in VASP, 3 runs (103 to 104 atoms): 1,566 to 1,818 s each on 16 vCPUs (AMD EPYC).", "r²SCAN+rVV10 force constants in VASP, 3 runs (103 to 104 atoms): 551 to 918 s each on 16 vCPUs (AMD EPYC).", "r²SCAN+rVV10 elastic constants in VASP, 6 runs (103 to 104 atoms): 381 to 1,504 s each on 16 vCPUs (AMD EPYC, Intel Xeon).", "HSE06 levels in VASP, 4 runs (103 to 104 atoms): 56 to 80 s each on 16 vCPUs (AMD EPYC, Intel Xeon).", "r²SCAN optical spectrum in VASP, 4 runs (103 to 104 atoms): 278 to 513 s each on 16 vCPUs (AMD EPYC, Intel Xeon).", "r²SCAN response to a field in VASP, with no result: 49 s on 16 vCPUs (Intel Xeon)."]}